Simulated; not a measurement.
{"material": "amorphous Hf₉₁Zr₉ oxynitride with 46% N", "nominal_atomic_percent": {"Hf": 34.65, "N": 28.48, "O": 33.44, "Zr": 3.43}, "how_its_cells_were_made": "The learned potential PET-MAD-S 1.6 cooled 6 melts of about 98 atoms (starting temperature 4400 to 4500 K) at 96 to 300 K/ps, with its pressure corrected to DFT's, to 45% of their starting temperature, and then to 300 K in a few ps. VASP, in r²SCAN+rVV10 without spin, then relaxed each glass's atoms and volume at 0 K. Springs kept the hot anions from pairing. So fast a quench leaves more disorder than a real glass has, and the composition may really crystallise or unmix.", "cell": "Number 1 of 6. One cell's values scatter about the glass's.", "atoms_in_the_cell": {"Hf": 34, "N": 28, "O": 32, "Zr": 3}, "structure": {"method": "A learned potential's quench, last relaxed in r²SCAN+rVV10 by our DFT code.", "cubic_cell_side_angstrom": 10.828, "positions_angstrom": {"Hf": [[10.69, 5.38, 9.7], [3.45, 0.73, 9.16], [1.85, 3.22, 8.5], [9.45, 2.49, 8.02], [3.41, 1.51, 2.86], [1.84, 8.9, 4.19], [1.86, 0.21, 6.46], [2.21, 6.26, 1.11], [5.83, 4.11, 2.64], [5.77, 5.8, 7.42], [7.07, 7.51, 2.28], [6.97, 2.32, 5.75], [9.31, 5.47, 6.68], [1.78, 4.11, 4.22], [4.1, 8.68, 7.44], [10.21, 8.75, 0.73], [3.91, 2.9, 6.04], [1.41, 6.25, 6.5], [0.12, 3.59, 1.47], [7.79, 10.75, 3.15], [6.74, 10.51, 7.93], [4.94, 10.2, 4.63], [5.99, 10.24, 10.8], [0.11, 0.69, 3.16], [4.97, 6.74, 10.6], [3.26, 3.4, 0.43], [7.75, 4.95, 10.47], [5.85, 2.89, 8.67], [10.17, 6.38, 3.56], [1.33, 8.23, 9.23], [8.18, 1.96, 0.34], [8.68, 8.09, 8.58], [3.0, 9.48, 1.21], [9.59, 10.74, 6.08]], "N": [[8.66, 3.5, 6.29], [10.8, 0.93, 7.38], [2.06, 10.01, 8.29], [10.21, 9.08, 9.49], [10.78, 4.05, 8.08], [4.83, 10.05, 8.78], [3.17, 9.39, 5.61], [4.05, 5.31, 1.04], [4.0, 2.88, 9.41], [7.63, 6.47, 7.34], [2.76, 1.79, 7.33], [9.62, 4.07, 0.01], [8.36, 9.22, 6.8], [5.67, 3.84, 6.69], [1.63, 4.62, 10.56], [1.95, 2.57, 1.89], [7.31, 9.26, 9.53], [10.68, 6.75, 7.84], [9.14, 7.45, 2.14], [6.82, 9.01, 3.79], [0.62, 2.5, 4.2], [1.19, 9.71, 0.27], [7.23, 0.42, 1.31], [0.46, 10.28, 4.95], [0.97, 7.19, 4.75], [2.5, 4.42, 6.26], [9.01, 1.08, 4.44], [1.63, 1.76, 9.91]], "O": [[7.84, 3.29, 9.18], [4.28, 10.33, 2.78], [9.7, 10.13, 2.27], [6.52, 1.18, 9.68], [7.07, 3.63, 1.1], [3.04, 7.73, 10.63], [4.7, 2.56, 1.75], [8.06, 1.1, 7.11], [3.96, 0.21, 0.28], [5.56, 1.44, 7.13], [9.42, 1.25, 9.77], [9.6, 4.52, 2.84], [10.76, 4.9, 5.19], [2.43, 7.9, 2.42], [6.33, 5.98, 3.21], [4.88, 7.18, 8.66], [5.8, 9.51, 6.4], [1.13, 5.29, 2.59], [5.25, 7.15, 6.05], [7.07, 3.32, 3.95], [6.3, 0.84, 4.43], [8.77, 6.63, 4.98], [3.58, 1.08, 4.9], [6.77, 6.44, 0.58], [5.35, 8.49, 0.94], [5.92, 4.97, 9.39], [9.76, 1.96, 1.81], [3.78, 3.47, 3.99], [8.89, 6.46, 9.87], [1.89, 10.63, 2.7], [0.52, 7.06, 0.1], [2.51, 7.34, 7.73]], "Zr": [[0.36, 0.24, 9.48], [9.49, 3.2, 4.37], [7.18, 7.92, 5.65]]}}, "density": {"method": "The volume that VASP's r²SCAN+rVV10 gave after the learned potential's quench.", "known_error": "It was 4% from the measured density (root mean square) in 45 oxide glasses and dense films.", "g_per_cm3": 9.48}, "thermal_conductivity": {"method": "Calculated by the harmonic theory of Allen and Feldman, in r²SCAN+rVV10 without spin, by our plane-wave PAW DFT code. That relaxed the cell's atoms again at its volume, to 0.003 eV/Å, and found its force constants by perturbation theory, at 500 eV and Γ. They were interpolated to 4×4×4 wavevectors, with the long-ranged forces of the Born charges. A mode's diffusivity sums its couplings to the others by the heat flux, and we gave that sum's delta function a Gaussian's standard deviation of 1.2 meV, which is four spacings of the lower half of the modes. The modes have Bose–Einstein statistics, and the structure is frozen at every temperature. Anharmonicity, the long free paths of sound waves, any electrons' heat and a film's interfaces are left out.", "known_error": "It usually reads low, and it failed its check on films. For about 55 bulk oxide glasses at room temperature, it gave a median 0.8 of the measured value, and 0.65 to 1.1 for eight in ten. About a quarter of those were measured as diffusivities, which we multiplied by our own heat capacities. For 19 oxide and nitride films the median was 0.8 too, but that range was 0.5 to 1.6, and it predicted the changes between one laboratory's films no better than assuming none. In–Zn and In–Ga–Zn oxides read 0.45 to 0.75, and no oxide of Hf or Zr could be checked. Other temperatures are nearly unchecked, and the cold values can be much lower still, as Si₃N₄'s was at 100 K.", "cautions": ["Some of these results are doubtful; see the notes after them."], "at_300_k_w_per_m_k": 0.815, "along_x_y_and_z_at_300_k_w_per_m_k": [0.845, 0.849, 0.752], "by_temperature_w_per_m_k": {"100 K": 0.419, "150 K": 0.561, "200 K": 0.671, "250 K": 0.754, "300 K": 0.815, "400 K": 0.893, "500 K": 0.936, "600 K": 0.963}, "notes_on_the_results": {"cautions": ["In this cell, some interpolated modes away from Γ are imaginary, and are left out."]}}, "dielectric_response": {"method": "Perturbation theory in r²SCAN+rVV10 by our DFT code, on a shifted 2×2×2 mesh, with the ions' part from the harmonic modes at Γ. One soft mode can dominate that part in a cell.", "known_error": "These weren't themselves checked against measurements. In 356 oxide cells both constants were a median 2% above those of a method in VASP, whose static constant erred by about 25% against measured oxides. That one was 1.6 to 1.8 times too high for five of nine films with much La or Zr, and only 0.4 to 0.6 of the four highest measured constants, those of Nb₂O₅, SrTa₂O₆, LaLuO₃ and a bismuth borate.", "electronic_dielectric_constant": 5.87, "static_dielectric_constant": 25.9, "mean_born_charges_e": {"Hf": 4.82, "N": -3.28, "O": -2.71, "Zr": 4.85}}, "notes_on_the_results": {"remarks": ["3 of the 6 melts showed Bragg peaks at first, and ended amorphous only when cooled again, faster."]}, "run_times": ["r²SCAN+rVV10 relaxation, perturbation theory with a field and Allen–Feldman sums in our DFT code (97 atoms): 894 s on 16 vCPUs (AMD EPYC)."]}